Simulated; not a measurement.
{"series": "On MnCl₂(10-14), one Mn atom takes one OH after another", "what_changes": "their number", "about": "These values are gathered from the members' own records, and the series may have further members that aren't given here. A pair of members is compared in the methods that have both. The methods disagree on it if two put it in opposite orders, each by more than any stated margin, and it's otherwise too close to tell if one is within that margin. Signs are counted likewise. A percentage is null where the mean size is within the margin. Agreement between methods doesn't show that they're right.", "quantities": [{"quantity": "the energy to take up the last ligand from its acid, in eV", "methods_and_checks": ["A model of a step in thermal atomic layer etching. Materials and reagents are varied systematically, so this pair needn't be a known or workable etch. Each value is the energy of its equation's right side less the left, so a large positive one is a very unfavourable step. What isn't in square brackets is a gas. Each gas is the one written molecule, though some would condense or form dimers, as those of Al and Ga do strongly. Plane-wave PAW DFT, with no zero-point terms. Learned potentials proposed the structures, r²SCAN+rVV10 converged them, and any other method is a single point on those. RPBE has no dispersion term, so can put a state that dispersion binds, as it does a large adsorbed molecule, far too high. This sort missed our check against the temperatures at which chlorosilanes and TiCl₄ begin to etch fluoride powders, which tests only an order. Over 17 cases, the energy of an atom's whole removal from one flat face in r²SCAN+rVV10 put 28 of 38 like pairs (74%) in the measured order, where the mark was 75% and chance gives 50%. Those cases rest on seven slabs, and no other ligand or sort of surface was tested. With two or more ligands on the atom, one search alone can miss a far lower form. "], "members": [{"member": "1", "note": "[surface] + H₂O → [Mn with 1 OH] + HCl. With 1 OH, 1 OH lies under the surface, and no way there was calculated. So that state's energy isn't that of binding on top.", "r²SCAN+rVV10": 0.34, "HSE06-D3(BJ)": 0.46, "rev-vdW-DF2": 0.36, "RPBE": 0.34, "ωB97M-V": 0.35}, {"member": "2", "note": "[Mn with 1 OH] + H₂O → [Mn with 2 OH] + HCl. With 1 OH, 1 OH lies under the surface, and no way there was calculated. So that state's energy isn't that of binding on top. With 2 OH, 1 OH lies under the surface, and no way there was calculated. So that state's energy isn't that of binding on top.", "r²SCAN+rVV10": 0.49, "HSE06-D3(BJ)": 0.61, "rev-vdW-DF2": 0.48, "RPBE": 0.4, "ωB97M-V": 0.5}], "agreement": {"margin": 0.03, "all methods but RPBE": {"on_each_member's_sign": {"agree": 2, "disagree": 0}, "on_each_pair's_order": {"agree": 1, "disagree": 0}}, "all methods": {"on_each_member's_sign": {"agree": 2, "disagree": 0}, "on_each_pair's_order": {"agree": 1, "disagree": 0}}, "HSE06-D3(BJ) against r²SCAN+rVV10": {"on_each_member's_sign": {"agree": 2, "disagree": 0}, "on_each_pair's_order": {"agree": 1, "disagree": 0}, "mean_difference": 0.12, "mean_absolute_difference_as_percent_of_the_mean_size": 28.9, "mean_absolute_difference_in_changes_between_members_as_percent_of_their_mean_size": 0.0}, "rev-vdW-DF2 against r²SCAN+rVV10": {"on_each_member's_sign": {"agree": 2, "disagree": 0}, "on_each_pair's_order": {"agree": 1, "disagree": 0}, "mean_difference": 0.005, "mean_absolute_difference_as_percent_of_the_mean_size": 3.6, "mean_absolute_difference_in_changes_between_members_as_percent_of_their_mean_size": 20.0}, "ωB97M-V against r²SCAN+rVV10": {"on_each_member's_sign": {"agree": 2, "disagree": 0}, "on_each_pair's_order": {"agree": 1, "disagree": 0}, "mean_difference": 0.01, "mean_absolute_difference_as_percent_of_the_mean_size": 2.4, "mean_absolute_difference_in_changes_between_members_as_percent_of_their_mean_size": 0.0}, "RPBE against r²SCAN+rVV10": {"on_each_member's_sign": {"agree": 2, "disagree": 0}, "on_each_pair's_order": {"agree": 1, "disagree": 0}, "mean_difference": -0.045, "mean_absolute_difference_as_percent_of_the_mean_size": 10.8, "mean_absolute_difference_in_changes_between_members_as_percent_of_their_mean_size": 60.0}}}, {"quantity": "the energy for the atom to leave with its ligands, in eV", "methods_and_checks": ["A model of a step in thermal atomic layer etching. Materials and reagents are varied systematically, so this pair needn't be a known or workable etch. Each value is the energy of its equation's right side less the left, so a large positive one is a very unfavourable step. What isn't in square brackets is a gas. Each gas is the one written molecule, though some would condense or form dimers, as those of Al and Ga do strongly. Plane-wave PAW DFT, with no zero-point terms. Learned potentials proposed the structures, r²SCAN+rVV10 converged them, and any other method is a single point on those. RPBE has no dispersion term, so can put a state that dispersion binds, as it does a large adsorbed molecule, far too high. This sort missed our check against the temperatures at which chlorosilanes and TiCl₄ begin to etch fluoride powders, which tests only an order. Over 17 cases, the energy of an atom's whole removal from one flat face in r²SCAN+rVV10 put 28 of 38 like pairs (74%) in the measured order, where the mark was 75% and chance gives 50%. Those cases rest on seven slabs, and no other ligand or sort of surface was tested. With two or more ligands on the atom, one search alone can miss a far lower form. "], "members": [{"member": "1", "note": "[Mn with 1 OH] → [vacancy] + MnCl(OH). With 1 OH, 1 OH lies under the surface, and no way there was calculated. So that state's energy isn't that of binding on top.", "r²SCAN+rVV10": 3.35, "HSE06-D3(BJ)": 3.48, "rev-vdW-DF2": 2.72, "RPBE": 1.55, "ωB97M-V": 3.65}, {"member": "2", "note": "[Mn with 2 OH] → [vacancy] + Mn(OH)₂. With 2 OH, 1 OH lies under the surface, and no way there was calculated. So that state's energy isn't that of binding on top.", "r²SCAN+rVV10": 3.77, "HSE06-D3(BJ)": 3.86, "rev-vdW-DF2": 3.07, "RPBE": 2.03, "ωB97M-V": 4.11}], "agreement": {"margin": 0.03, "all methods but RPBE": {"on_each_member's_sign": {"agree": 2, "disagree": 0}, "on_each_pair's_order": {"agree": 1, "disagree": 0}}, "all methods": {"on_each_member's_sign": {"agree": 2, "disagree": 0}, "on_each_pair's_order": {"agree": 1, "disagree": 0}}, "HSE06-D3(BJ) against r²SCAN+rVV10": {"on_each_member's_sign": {"agree": 2, "disagree": 0}, "on_each_pair's_order": {"agree": 1, "disagree": 0}, "mean_difference": 0.11, "mean_absolute_difference_as_percent_of_the_mean_size": 3.1, "mean_absolute_difference_in_changes_between_members_as_percent_of_their_mean_size": 9.5}, "rev-vdW-DF2 against r²SCAN+rVV10": {"on_each_member's_sign": {"agree": 2, "disagree": 0}, "on_each_pair's_order": {"agree": 1, "disagree": 0}, "mean_difference": -0.665, "mean_absolute_difference_as_percent_of_the_mean_size": 18.7, "mean_absolute_difference_in_changes_between_members_as_percent_of_their_mean_size": 16.7}, "ωB97M-V against r²SCAN+rVV10": {"on_each_member's_sign": {"agree": 2, "disagree": 0}, "on_each_pair's_order": {"agree": 1, "disagree": 0}, "mean_difference": 0.32, "mean_absolute_difference_as_percent_of_the_mean_size": 9.0, "mean_absolute_difference_in_changes_between_members_as_percent_of_their_mean_size": 9.5}, "RPBE against r²SCAN+rVV10": {"on_each_member's_sign": {"agree": 2, "disagree": 0}, "on_each_pair's_order": {"agree": 1, "disagree": 0}, "mean_difference": -1.77, "mean_absolute_difference_as_percent_of_the_mean_size": 49.7, "mean_absolute_difference_in_changes_between_members_as_percent_of_their_mean_size": 14.3}}}, {"quantity": "the energy of the whole removal from this site, in eV", "methods_and_checks": ["A model of a step in thermal atomic layer etching. Materials and reagents are varied systematically, so this pair needn't be a known or workable etch. Each value is the energy of its equation's right side less the left, so a large positive one is a very unfavourable step. What isn't in square brackets is a gas. Each gas is the one written molecule, though some would condense or form dimers, as those of Al and Ga do strongly. Plane-wave PAW DFT, with no zero-point terms. Learned potentials proposed the structures, r²SCAN+rVV10 converged them, and any other method is a single point on those. RPBE has no dispersion term, so can put a state that dispersion binds, as it does a large adsorbed molecule, far too high. This sort missed our check against the temperatures at which chlorosilanes and TiCl₄ begin to etch fluoride powders, which tests only an order. Over 17 cases, the energy of an atom's whole removal from one flat face in r²SCAN+rVV10 put 28 of 38 like pairs (74%) in the measured order, where the mark was 75% and chance gives 50%. Those cases rest on seven slabs, and no other ligand or sort of surface was tested. With two or more ligands on the atom, one search alone can miss a far lower form. "], "members": [{"member": "1", "note": "[surface] + H₂O → [vacancy] + MnCl(OH) + HCl.", "r²SCAN+rVV10": 3.68, "HSE06-D3(BJ)": 3.94, "rev-vdW-DF2": 3.08, "RPBE": 1.89, "ωB97M-V": 3.99}, {"member": "2", "note": "[surface] + 2 H₂O → [vacancy] + Mn(OH)₂ + 2 HCl.", "r²SCAN+rVV10": 4.6, "HSE06-D3(BJ)": 4.93, "rev-vdW-DF2": 3.9, "RPBE": 2.77, "ωB97M-V": 4.96}], "agreement": {"margin": 0.03, "all methods but RPBE": {"on_each_member's_sign": {"agree": 2, "disagree": 0}, "on_each_pair's_order": {"agree": 1, "disagree": 0}}, "all methods": {"on_each_member's_sign": {"agree": 2, "disagree": 0}, "on_each_pair's_order": {"agree": 1, "disagree": 0}}, "HSE06-D3(BJ) against r²SCAN+rVV10": {"on_each_member's_sign": {"agree": 2, "disagree": 0}, "on_each_pair's_order": {"agree": 1, "disagree": 0}, "mean_difference": 0.295, "mean_absolute_difference_as_percent_of_the_mean_size": 7.1, "mean_absolute_difference_in_changes_between_members_as_percent_of_their_mean_size": 7.6}, "rev-vdW-DF2 against r²SCAN+rVV10": {"on_each_member's_sign": {"agree": 2, "disagree": 0}, "on_each_pair's_order": {"agree": 1, "disagree": 0}, "mean_difference": -0.65, "mean_absolute_difference_as_percent_of_the_mean_size": 15.7, "mean_absolute_difference_in_changes_between_members_as_percent_of_their_mean_size": 10.9}, "ωB97M-V against r²SCAN+rVV10": {"on_each_member's_sign": {"agree": 2, "disagree": 0}, "on_each_pair's_order": {"agree": 1, "disagree": 0}, "mean_difference": 0.335, "mean_absolute_difference_as_percent_of_the_mean_size": 8.1, "mean_absolute_difference_in_changes_between_members_as_percent_of_their_mean_size": 5.4}, "RPBE against r²SCAN+rVV10": {"on_each_member's_sign": {"agree": 2, "disagree": 0}, "on_each_pair's_order": {"agree": 1, "disagree": 0}, "mean_difference": -1.81, "mean_absolute_difference_as_percent_of_the_mean_size": 43.7, "mean_absolute_difference_in_changes_between_members_as_percent_of_their_mean_size": 4.3}}}, {"quantity": "the energy of the whole removal from the bulk crystal, in eV", "methods_and_checks": ["A model of a step in thermal atomic layer etching. Materials and reagents are varied systematically, so this pair needn't be a known or workable etch. Each value is the energy of its equation's right side less the left, so a large positive one is a very unfavourable step. What isn't in square brackets is a gas. Each gas is the one written molecule, though some would condense or form dimers, as those of Al and Ga do strongly. Plane-wave PAW DFT, with no zero-point terms. Learned potentials proposed the structures, r²SCAN+rVV10 converged them, and any other method is a single point on those. RPBE has no dispersion term, so can put a state that dispersion binds, as it does a large adsorbed molecule, far too high. This sort missed our check against the temperatures at which chlorosilanes and TiCl₄ begin to etch fluoride powders, which tests only an order. Over 17 cases, the energy of an atom's whole removal from one flat face in r²SCAN+rVV10 put 28 of 38 like pairs (74%) in the measured order, where the mark was 75% and chance gives 50%. Those cases rest on seven slabs, and no other ligand or sort of surface was tested. With two or more ligands on the atom, one search alone can miss a far lower form. "], "members": [{"member": "1", "note": "[Mn's share of the crystal] + H₂O → MnCl(OH) + HCl.", "r²SCAN+rVV10": 3.16, "HSE06-D3(BJ)": 3.34, "rev-vdW-DF2": 2.67, "RPBE": 1.69, "ωB97M-V": 3.37}, {"member": "2", "note": "[Mn's share of the crystal] + 2 H₂O → Mn(OH)₂ + 2 HCl.", "r²SCAN+rVV10": 4.08, "HSE06-D3(BJ)": 4.33, "rev-vdW-DF2": 3.49, "RPBE": 2.56, "ωB97M-V": 4.34}], "agreement": {"margin": 0.03, "all methods but RPBE": {"on_each_member's_sign": {"agree": 2, "disagree": 0}, "on_each_pair's_order": {"agree": 1, "disagree": 0}}, "all methods": {"on_each_member's_sign": {"agree": 2, "disagree": 0}, "on_each_pair's_order": {"agree": 1, "disagree": 0}}, "HSE06-D3(BJ) against r²SCAN+rVV10": {"on_each_member's_sign": {"agree": 2, "disagree": 0}, "on_each_pair's_order": {"agree": 1, "disagree": 0}, "mean_difference": 0.215, "mean_absolute_difference_as_percent_of_the_mean_size": 5.9, "mean_absolute_difference_in_changes_between_members_as_percent_of_their_mean_size": 7.6}, "rev-vdW-DF2 against r²SCAN+rVV10": {"on_each_member's_sign": {"agree": 2, "disagree": 0}, "on_each_pair's_order": {"agree": 1, "disagree": 0}, "mean_difference": -0.54, "mean_absolute_difference_as_percent_of_the_mean_size": 14.9, "mean_absolute_difference_in_changes_between_members_as_percent_of_their_mean_size": 10.9}, "ωB97M-V against r²SCAN+rVV10": {"on_each_member's_sign": {"agree": 2, "disagree": 0}, "on_each_pair's_order": {"agree": 1, "disagree": 0}, "mean_difference": 0.235, "mean_absolute_difference_as_percent_of_the_mean_size": 6.5, "mean_absolute_difference_in_changes_between_members_as_percent_of_their_mean_size": 5.4}, "RPBE against r²SCAN+rVV10": {"on_each_member's_sign": {"agree": 2, "disagree": 0}, "on_each_pair's_order": {"agree": 1, "disagree": 0}, "mean_difference": -1.5, "mean_absolute_difference_as_percent_of_the_mean_size": 41.3, "mean_absolute_difference_in_changes_between_members_as_percent_of_their_mean_size": 5.4}}}]}